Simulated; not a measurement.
{"formula": "Cs2RbAgCl5", "space_group": "Cmc2_1", "property": "electric field gradients and quadrupole couplings", "method": {"name": "r²SCAN+rVV10", "program": "dft", "known_error": "In our tests on 74 crystals, 83 quadrupole couplings of various elements lay typically 10% from the measured ones, and within 25% four times in five, though small ones can be far off."}, "notes": ["The gradients are for atoms at rest. Vzz is the tensor's principal value of largest size. A coupling is the size of eQVzz/h, for the isotope's tabulated quadrupole moment Q (Stone, IAEA, INDC(NDS)-0833, 2021). A site's number counts its element's sites in the structure's order."], "caution": "Some of these results are doubtful; see the notes after them.", "structure": {"cell": {"a": 4.92, "b": 20.825, "c": 11.403}, "sites": [["Cs", "4a", 0, 0.0998, 0], ["Cs", "4a", 0, 0.2277, 0.2996], ["Rb", "4a", 0, 0.1148, 0.5713], ["Ag", "4a", 0, 0.508, 0.2607], ["Cl", "4a", 0, -0.01, 0.7631], ["Cl", "4a", 0, 0.2704, 0.0114], ["Cl", "4a", 0, 0.3889, 0.2794], ["Cl", "4a", 0, 0.3764, 0.7168], ["Cl", "4a", 0, 0.4819, 1.0071]], "relaxed_in": "r²SCAN+rVV10", "starting_structure": "a calculated one from the Alexandria database"}, "values": {"sites": {"Cs1": {"Vzz_1e21_V_per_m2": 1.47, "asymmetry": 0.92, "isotope": "133Cs", "quadrupole_coupling_size_MHz": 0.122, "highest_NQR_line_MHz": 0.024}, "Cs2": {"Vzz_1e21_V_per_m2": 3.38, "asymmetry": 0.73, "isotope": "133Cs", "quadrupole_coupling_size_MHz": 0.28, "highest_NQR_line_MHz": 0.057}, "Rb": {"Vzz_1e21_V_per_m2": -4.77, "asymmetry": 0.84, "isotope": "87Rb", "quadrupole_coupling_size_MHz": 15.4, "highest_NQR_line_MHz": 8.56}, "Ag": {"Vzz_1e21_V_per_m2": null}, "Cl1": {"Vzz_1e21_V_per_m2": 24.1, "asymmetry": 0.07, "Vzz_axis": "along a (towards a neighbouring Ag)", "isotope": "35Cl", "quadrupole_coupling_size_MHz": 47.7, "highest_NQR_line_MHz": 23.8}, "Cl2": {"Vzz_1e21_V_per_m2": 1.03, "asymmetry": 0.76, "Vzz_axis": "along a", "isotope": "35Cl", "quadrupole_coupling_size_MHz": 2.03, "highest_NQR_line_MHz": 1.11}, "Cl3": {"Vzz_1e21_V_per_m2": 13.2, "asymmetry": 0.12, "Vzz_axis": "towards a neighbouring Ag", "isotope": "35Cl", "quadrupole_coupling_size_MHz": 26.1, "highest_NQR_line_MHz": 13.1}, "Cl4": {"Vzz_1e21_V_per_m2": 15.2, "asymmetry": 0.02, "Vzz_axis": "towards a neighbouring Ag", "isotope": "35Cl", "quadrupole_coupling_size_MHz": 30.1, "highest_NQR_line_MHz": 15.1}, "Cl5": {"Vzz_1e21_V_per_m2": 8.72, "asymmetry": 0.13, "Vzz_axis": "towards a neighbouring Ag", "isotope": "35Cl", "quadrupole_coupling_size_MHz": 17.2, "highest_NQR_line_MHz": 8.64}}}, "ground_state": {"method": "r²SCAN+rVV10", "program": "dft", "energy_above_hull_meV_per_atom": 63, "magnetic_order": "none"}, "notes_on_the_results": {"notes": ["In 10²¹ V/m², Vzz comes out as +7.52 (asymmetry 0.68) at Ag. That isn't given as a value, since it changes much with the k-points.", "At Cl5, a coarser mesh of k-points changes the gradient by 16%.", "By Löwdin's projections, Cl1's p orbital along the axis of Vzz holds 1.60 electrons, and the two across it 1.93 each on average; Cl3's p orbital along the axis of Vzz holds 1.70 electrons, and the two across it 1.91 each on average; Cl4's p orbital along the axis of Vzz holds 1.68 electrons, and the two across it 1.88 each on average. These counts move charge from anions to cations, so they compare only between sites with like neighbours, and to about 0.03 electron. In our tests such counts followed large changes of a gradient, but not always those of about 10%.", "At Cs1, Cs2 and Rb, a coarser mesh of k-points may change the gradient by up to a quarter, or by 0.04 × 10²¹ V/m² where it is small.", "Where the asymmetry is near 1, Vzz's sign and axis say little.", "The remaining notes are on the crystal's structure and ground state.", "The crystal's relaxation moved far from the starting structure.", "By the formula's charges, there are holes on its Ag or its anions, which r²SCAN+rVV10 may spread too far. So the real crystal may have moments or a gap, as most other salts with such holes do in our calculations."]}, "run_times": {"this_property": ["r²SCAN+rVV10 single point with electric field gradients, 2 runs (18 atoms): 43 s (160 k-points) and 64 s (360 k-points) on 16 vCPUs (Intel Xeon).", "r²SCAN+rVV10 single point (18 atoms, 192 k-points): 80 s on 16 vCPUs (Intel Xeon).", "Together these used 50 vCPU-minutes."]}}